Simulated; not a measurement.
{"formula": "Ca3La2N4", "space_group": "C2/m", "property": "effective masses", "method": {"name": "r²SCAN without spin–orbit coupling or phonons, as the bare bands' conductivity masses, averaged over each edge's carriers at 300 K", "program": "The DFT code and BoltzTraP2 26.3.1", "known_error": "Our tests don't cover masses that fail their checks, or that are from a gap under 0.1 eV."}, "notes": ["Carrier masses, by BoltzTraP2 on the DFT code's bands in r²SCAN without spin–orbit coupling, whose gap is 0.07 eV. They are averaged over the carriers in all of a band edge's valleys at 300 K, with one relaxation time. Below, k is in the reciprocal axes of the conventional cell. The figures in these notes are only a guide, and aren't given as values."], "caution": "Some of these results are doubtful; see the notes after them.", "values": {"electron_mass_mₑ": null, "hole_mass_mₑ": null}, "structure": {"cell": {"a": 11.854, "b": 3.583, "c": 9.079, "beta": 118.04}, "sites": [["Ca", "2a", 0, 0, 0], ["Ca", "4i", 0.2163, 0, 0.8376], ["La", "4i", 0.3997, 0, 0.6337], ["N", "4i", 0.1974, 0, 0.3037], ["N", "4i", 0.4057, 0, 0.1163]], "relaxed_in": "r²SCAN", "starting_structure": "a calculated one from the Alexandria database"}, "ground_state": {"method": "r²SCAN", "program": "dft", "energy_above_hull_meV_per_atom": 78, "magnetic_order": "none"}, "notes_on_the_results": {"notes": ["Electrons, whose edge lies at Γ: 0.28 mₑ along b, 0.94 at 15° from a and 2.65 at 15° from the normal to the ab plane, with a harmonic mean of 0.61. Their density-of-states mass, with all bands and valleys, is 0.86 mₑ. At the edge's own wavevector, the next band lies 2.48 eV higher. Among the states within 0.1 eV of the edge, that vertical distance falls to about 2.24 eV.", "Holes, whose edge lies at the zone-boundary point k = (1, 0, 0): 0.69 mₑ along b, 4.10 at 3° from a and 16.9 at 3° from the normal to the ab plane, with a harmonic mean of 1.70. Their density-of-states mass, with all bands and valleys, is 2.78 mₑ. At the edge's own wavevector, the next band lies 0.35 eV lower. Among the states within 0.1 eV of the edge, that vertical distance falls to about 0.15 eV.", "With a gap under 0.1 eV the masses are unsure, since a slight error in the levels could close it, or change a light mass greatly.", "The remaining notes are on the crystal's structure and ground state.", "In r²SCAN, a gap as narrow as this crystal's is often half the real one, or less."]}, "run_times": {"this_property": ["r²SCAN single point with band energies, 5 runs (9 atoms, 288 k-points): from 10 s (bands at 88 k-points) to 20 s (bands at 295 k-points) on 16 vCPUs (AMD EPYC), summing to 70 s.", "BoltzTraP2, band interpolation and Boltzmann transport (9 atoms, 5 bands, 598 irreducible k-points): 7 s on 4 vCPUs (AMD EPYC).", "Together these used 19 vCPU-minutes."]}}